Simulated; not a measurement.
{"formula": "ScRhSi", "space_group": "Pnma", "property": "orbital make-up of the electronic states", "method": {"name": "r²SCAN, with Löwdin's projections of the states", "program": "our DFT code", "known_error": "In our tests on 61 crystals, our DFT code and VASP agreed within 0.05 eV on a centre and 1 point on a share nine times in ten, but another choice of orbitals often changes a share by 10 to 60% of itself, and typically moves a centre by 0.1 eV, or by 0.3 for an early metal's d and 0.7 for a metal's p."}, "notes": ["Our DFT code projects the states on free atoms' orbitals, made orthogonal by Löwdin's method, and our own script averages over energy, so counts and shares are approximate.", "A shell's centre is the mean energy of the middle 80% of its filled states, over all its element's atoms, and its marks are the means around their 10% and 90% points. Its count includes its share of the bonds, so a formally empty shell has one too.", "Energies are from the Fermi level, and states are counted down to −12 eV, or −17 for Sc 3d and Si 3p. A shell may have gaps between its marks, so its centre is a mean and needn't be a level. Weight in a distant band can pull a mark far out, and the centre too.", "Densities of states are of both spins, and are converged to about 5%, except beside narrow peaks and in dips. Those at the Fermi level are averaged over about 0.1 eV, so beside a steep edge they take in its tail.", "The rest of the states lies in shells that aren't named, such as most elements' outer s, or in no orbital, as between the atoms. Most metals' empty p shells aren't projected on, so their neighbours' counts and shares take in part of that weight.", "The d shell of Sc is wide enough to take in part of the neighbours' states, so its weight in the filled states and at the Fermi level can be too high."], "caution": "The crystal's structure or ground state is in some doubt; see the notes after the results.", "values": {"filled_shells": {"Sc 3d": {"electrons_per_atom": 1.8, "centre_eV": -2.23, "lower_mark_eV": -6.2, "upper_mark_eV": -0.4}, "Rh 4d": {"electrons_per_atom": 8.4, "centre_eV": -3.23, "lower_mark_eV": -5.1, "upper_mark_eV": -1.5}, "Si 3p": {"electrons_per_atom": 3.0, "centre_eV": -3.46, "lower_mark_eV": -5.4, "upper_mark_eV": -0.7}}, "states_at_the_fermi_level_per_eV_per_atom": 0.35, "mean_states_per_eV_per_atom_in_ranges_from_the_fermi_level": {"−1.5 to 0 eV": 0.56, "−0.3 to 0 eV": 0.42, "0 to 0.3 eV": 0.38, "0 to 1.5 eV": 0.55}, "shares_at_the_fermi_level_percent": {"Sc 3d": 44, "Rh 4d": 25, "Si 3p": 22, "the rest": 9}, "states_at_the_fermi_level_per_eV_per_atom_of_its_element": {"Sc 3d": 0.46, "Rh 4d": 0.26, "Si 3p": 0.23}}, "structure": {"cell": {"a": 6.513, "b": 4.059, "c": 7.22}, "sites": [["Sc", "4c", 0.0074, 0.25, 0.1905], ["Rh", "4c", 0.1558, 0.25, 0.5636], ["Si", "4c", 0.2872, 0.25, 0.8865]], "relaxed_in": "r²SCAN", "starting_structure": "a calculated one from the Materials Project"}, "ground_state": {"method": "r²SCAN", "program": "our DFT code", "energy_above_hull_meV_per_atom": 0, "magnetic_order": "none"}, "notes_on_the_results": {"notes": ["Within 1.5 eV of the Fermi level the density of states, per eV and atom and averaged over about 0.1 eV, is highest (0.91) at +0.70 eV. It stays above half of that from +0.38 to +0.97 eV. Within 1.5 eV of the Fermi level it is lowest (0.35) at the Fermi level.", "The remaining notes are on the crystal's structure and ground state.", "Learned potentials relaxed some other structures of this formula and put them higher, and DFT didn't calculate them, so one may still be lower."]}, "run_times": {"this_property": ["Our DFT code, r²SCAN single point with density of states (12 atoms, 270 k-points, 1,440-point k-mesh for the density of states): 16 s on 16 vCPUs (AMD EPYC)."]}}